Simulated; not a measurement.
{"formula": "Fe4Rh5Cu", "space_group": "P4/mmm", "property": "plasma frequency and Fermi velocity", "method": {"name": "r²SCAN", "program": "The DFT code and BoltzTraP2 26.3.1", "known_error": "In our tests on 28 metals, its plasma frequencies missed the measured ones by 13% in the median and were mostly too high, most of all in the magnets Fe and FeSn, at 1.7 and 2.6 times the measured."}, "notes": ["BoltzTraP2 interpolated the bands from 952 irreducible k-points. The sums over the Fermi surface are at 300 K, without spin–orbit coupling. The plasma frequency is Drude's, unscreened. All electrons are taken to have one mean free path λ, which isn't calculated. Correlations that make electrons heavier are left out.", "These are the figures of the magnetic order that is given, and can change much with that order.", "The remaining notes are on the crystal's structure and ground state.", "r²SCAN puts the magnetic metals Cr, Fe and Co too low in energy beside many of their compounds, so one that has been made can seem unstable, most of all where that element is among its competing phases.", "r²SCAN can give a metal moments that are too large, or that the real one lacks, and can choose the wrong order."], "caution": "The crystal's structure or ground state is in some doubt; see the notes after the results.", "structure": {"cell": {"a": 3.003, "c": 14.717}, "sites": [["Fe", "2g", 0, 0, 0.1024], ["Fe", "2g", 0, 0, 0.3078], ["Rh", "1c", 0.5, 0.5, 0], ["Rh", "2h", 0.5, 0.5, 0.2017], ["Rh", "2h", 0.5, 0.5, 0.4002], ["Cu", "1b", 0, 0, 0.5]], "relaxed_in": "r²SCAN", "starting_structure": "a calculated one from the Alexandria database"}, "values": {"plasma_frequency_eV": 4.98, "rms_fermi_velocity_1e5_m_per_s": 5.81, "resistivity_times_mean_free_path_1e-16_ohm_m2": 15.5, "lowest_plasma_frequency_eV": 4.58, "highest_plasma_frequency_eV": 5.17, "resistivity_times_mean_free_path_along_best_axis_1e-16_ohm_m2": 13.1, "resistivity_times_mean_free_path_along_worst_axis_1e-16_ohm_m2": 24.7, "spin_polarisation_of_current_percent": 70}, "ground_state": {"method": "r²SCAN", "program": "dft", "energy_above_hull_meV_per_atom": 9, "magnetic_order": "ferromagnetic"}, "notes_on_the_results": {"notes": ["The plasma frequency is 5.17 eV in the ab plane and 4.58 along c, with a root mean square of 4.98.", "The resistivity times λ is 13.1 × 10⁻¹⁶ Ω m² in the ab plane and 24.7 along c, with a harmonic mean of 15.5.", "The mean plasma frequency is 4.58 eV for the majority spin and 1.94 eV for the minority spin, which add in squares. In these sums the two spins have 0.09 and 0.28 states per eV and atom, with root-mean-square velocities of 11.0 and 2.59 × 10⁵ m/s. With one relaxation time, the current's spin polarisation is 70%, in favour of the majority spin.", "The remaining notes are on the crystal's structure and ground state.", "The ground state leaves out spin–orbit coupling, which is strong on Rh, and can change or remove the moments, and with them the order and any gap."]}, "run_times": {"this_property": ["r²SCAN single point with band energies, 10 runs (10 atoms, 676 k-points, spin-polarised): from 19 s (bands at 317 k-points) to 58 s (bands at 320 k-points) on 16 vCPUs (AMD EPYC), summing to 5.0 min.", "BoltzTraP2, band interpolation and Boltzmann transport, 4 runs (10 atoms, 19 bands): from 36 s (390 irreducible k-points) to 65 s (77 irreducible k-points) on 4 vCPUs (AMD EPYC), summing to 3.7 min.", "Together these used 94 vCPU-minutes."]}}